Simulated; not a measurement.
{"formula": "Co2PdTe3", "space_group": "P2_1/m", "property": "band gap", "method": {"name": "HSE06, without phonons or spin–orbit coupling", "program": "dft", "known_error": "In our tests HSE06 left no gap in two magnets that are measured to have one of about 1 eV or more."}, "notes": ["The calculation keeps the crystal's symmetry, so it could miss a gap that needs orbitals or charges to order, or atoms to pair.", "The remaining notes are on the crystal's structure and ground state.", "r²SCAN+rVV10 can give a metal moments that are too large, or that the real one lacks, and can choose the wrong order.", "r²SCAN puts the magnetic metals Cr, Fe and Co too low in energy beside many of their compounds, so this crystal's energy above the hull may be too high."], "structure": {"cell": {"a": 7.46, "b": 3.753, "c": 9.92, "beta": 104.09}, "sites": [["Co", "2e", 0.0387, 0.25, 0.4291], ["Co", "2e", 0.5903, 0.25, 0.0888], ["Pd", "2e", 0.2287, 0.25, 0.6988], ["Te", "2e", 0.5914, 0.25, 0.836], ["Te", "2e", 0.7199, 0.25, 0.4976], ["Te", "2e", 0.9399, 0.25, 0.1684]], "relaxed_in": "r²SCAN+rVV10", "starting_structure": "a calculated one from the Alexandria database"}, "values": {"band_gap_eV": 0.0}, "ground_state": {"method": "r²SCAN+rVV10", "program": "dft", "energy_above_hull_meV_per_atom": 133, "band_gap_eV": 0.0, "band_gap_with_spin_orbit_eV": 0.0, "magnetic_order": "ferrimagnetic"}, "notes_on_the_results": {"notes": ["Neither spin has a gap at the Fermi level in HSE06."]}, "run_times": {"this_property": ["HSE06 single point with band energies (12 atoms, 70 k-points, bands at 12 k-points, spin-polarised): 4.1 min on 16 vCPUs (Intel Xeon).", "HSE06 single point with band energies (12 atoms, 70 k-points, bands at 12 k-points, spin-polarised): 81 s on 32 vCPUs (Intel Xeon).", "PBEsol+U single point, 2 runs (12 atoms, 12 k-points, spin-polarised): 13 to 15 s each on 4 vCPUs (Intel Xeon).", "PBEsol+U search for the lowest filling of the orbitals (12 atoms, 12 k-points, spin-polarised, light settings): 2.5 min on 4 vCPUs (Intel Xeon).", "Together these used 2.0 vCPU-hours."]}}